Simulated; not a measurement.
{"film": "amorphous In–Zn oxide (In:Zn = 1:1)", "defect": "one added H", "method": "Plane-wave PAW DFT in VASP 6.6.1, with the potentials In_d, Ga_d_GW, Zn, O and H, at 450 eV, in a periodic amorphous cell of about 72 metal atoms, made self-consistent at the one k-point (¼, ¼, ¼). Each run begins with a rough one in PBEsol, which in a charged cell gives a BRMIX warning, as it starts from neutral atoms. Every run is a single point at a structure that r²SCAN relaxed in our DFT code, in a cell that a learned potential had quenched. A defect's structure is a minimum from a search about one site. It needn't be the lowest there, nor its charge the stable one. The cell has one defect for about 100 O, and a uniform background cancels any charge. Its O are matched to the perfect film's by the least movement, which also names any vacant site, and a distance from the defect is from the nearest of that site and its H. r²SCAN and LAK are meta-GGAs, and HSE06 is a screened hybrid. A quadrupole coupling, as NMR sees it, is C_Q = eQV_zz/h, where V_zz is the largest principal value in size of the electric field gradient at the nucleus, with the atoms at rest and no spin. η is that tensor's asymmetry, from 0 to 1, and near 1 the sign of C_Q means little. Q is 2.85783 for ²H, −25.58 for ¹⁷O, 772 for ¹¹⁵In, 107 for ⁷¹Ga and 122 for ⁶⁷Zn, in mb (Pyykkö, Mol. Phys. 116, 1328, 2018), the last good to 8%. The cores are frozen, so their polarisation is left out. The atoms described are any H, any hydroxyl's O, the nearest metal to any H on metal and, where electrons are trapped, the nearby metal or pair of metals whose spheres gain most s electrons in r²SCAN. Beside an H, those must also match the metals that hold the electrons in our DFT code. If that leaves no O or no metal, the most changed one is added, which is that within 4 Å whose 1s level the defect moves most, up or down. In, Ga and Zn count as bonded to O within 2.65, 2.35 and 2.5 Å, and to H within 2.45, 2.2 and 2.25, and H to O within 1.3.", "film's_making": "The film is modelled by 7 cubic, periodic and stoichiometric cells of 162 atoms, with no surface and no hydrogen of their own. A learned potential cooled each from a melt, at 10 K/ps from 1,900 to 700 K, at no pressure. 5 more of this film's cells were dropped for beginning to crystallise. r²SCAN relaxed the cells to zero pressure, though a cube keeps a shear stress of about 1 GPa, and aged them: it put a vacancy (neutral, and +2) or a proton at each O, or a hydride beside each metal atom, relaxed, undid that and relaxed again, and kept any form that was over 0.04 eV lower with no O–O or metal–metal bond. A wider search can still find lower ones. A sputtered or ALD film isn't made so, and its structure may differ.", "known_errors": "Against PySCF's r²SCAN with all electrons in 11 small molecules, the gradients at In, Ga and Zn were on average 10 to 12% too small with the usual potentials, and 2 to 4% with semicore ones, which free the next s and p shells. With either they were about 4% too small at O, and 3% too large at H. In four cells of amorphous InGaZnO₄, semicore potentials raised In's by 10%, Ga's by 9% and Zn's by 4%. No value here is corrected for that. In five defects' cells with the usual potentials, a cutoff of 600 eV or four k-points moved an element's in r²SCAN by under 1% on average. No larger cell was tried, and no second code has repeated a film.", "lab_check": "Against seven measured couplings of Zn, Ga and O in crystalline oxides and hydroxides, r²SCAN's median miss was 20%, which misses our bar of 15%, LAK's 20% and HSE06's 18%. r²SCAN's were 20 to 26% too small at three Ga, 43% at the one Zn, and up to 17% too large at three O. With semicore potentials, which we tried afterwards, its median miss was 18%. We found none at In or H, or in a film.", "series": "Quadrupole couplings: added H atoms in amorphous In–Zn oxide (In:Zn = 1:1)", "cell": {"name": "cell 3, site 123", "atoms_with_no_defect": "In36 Zn36 O90", "side_Å": 12.68, "film's_density_g/cm³": 6.32}, "charge": "+1", "hydrogen_is": "a hydroxyl", "atoms_within_4_Å_of_the_defect_or_described_below,_by_their_numbers_in_this_cell,_xyz_in_Å": "H 162: 0.00 0.00 0.00; O 91: -0.22 -0.35 -0.94; O 82: 0.44 0.56 1.28; Zn 57: -1.57 -1.59 -0.24; Zn 49: -0.46 1.58 -1.62; In 6: 2.35 -0.15 0.57; Zn 40: 0.63 2.50 0.98; O 121: 1.67 -2.16 0.64; O 125: -2.26 -0.92 1.47; In 13: -0.73 -0.02 2.83; Zn 56: 0.83 -2.56 -1.19; O 76: 2.38 1.90 -0.05; O 112: 1.07 1.37 -2.80; O 123: -0.28 3.25 -0.64; Zn 44: 0.79 -0.45 -3.39; O 83: -2.23 1.55 -2.37; O 160: -1.11 -3.20 -1.26; O 142: -3.36 -1.16 -0.97; O 134: 1.80 -1.97 -2.73; O 157: 3.79 -0.30 -1.01; In 18: 2.97 1.73 -2.00; O 93: -0.59 -2.01 3.40", "nuclei": [{"nucleus": "²H of atom 162", "is": "a hydroxyl's H", "neighbours_(and_how_many_O_each_metal_has)": "nearest O at 1.024 and 1.47 Å; its O has Zn at 1.97 Å (4 O), Zn at 2.06 Å (4 O), Zn at 2.46 Å (5 O)", "C_Q_MHz": {"r²SCAN": 0.139, "LAK": 0.133, "HSE06": 0.139}, "η": {"r²SCAN": 0.05, "LAK": 0.06, "HSE06": 0.05}}, {"nucleus": "¹⁷O of atom 91", "is": "a hydroxyl's O", "neighbours_(and_how_many_O_each_metal_has)": "Zn at 1.97 Å (4 O), Zn at 2.06 Å (4 O), Zn at 2.46 Å (5 O); H at 1.024 Å", "from_the_defect_Å": 1.02, "in_the_perfect_film": "Zn at 1.94 Å (4 O), Zn at 2.06 Å (4 O), Zn at 2.16 Å (5 O), Zn at 2.19 Å (5 O), In at 2.36 Å (6 O)", "moved_from_there_Å": 0.44, "in_the_perfect_film_in_r²SCAN": {"C_Q_MHz": 3.09, "η": 0.31}, "C_Q_MHz": {"r²SCAN": 3.04, "LAK": 3.06, "HSE06": 3.15}, "η": {"r²SCAN": 0.62, "LAK": 0.82, "HSE06": 0.6}}, {"nucleus": "¹¹⁵In of atom 6", "is": "the most changed metal within 4 Å", "neighbours": "O at 2.11, 2.12, 2.14, 2.15 and 2.16 Å; nearest metal Zn at 3.19 Å", "from_the_defect_Å": 2.42, "in_the_perfect_film": "O at 2.11, 2.13, 2.17, 2.22, 2.23 and 2.36 Å; nearest metal Zn at 3.11 Å", "moved_from_there_Å": 0.42, "in_the_perfect_film_in_r²SCAN": {"C_Q_MHz": 204, "η": 0.32}, "C_Q_MHz": {"r²SCAN": 225, "LAK": 223, "HSE06": 237}, "η": {"r²SCAN": 0.39, "LAK": 0.4, "HSE06": 0.39}}], "other_atoms_within_4_Å": {"columns": "the atom (and its neighbours), its distance from the defect in Å, C_Q in MHz in the perfect film in r²SCAN, the same here in r²SCAN, LAK and HSE06, and η here in r²SCAN", "rows": ["O 82 (In2Zn) 1.47 4.29 3.15 2.91 3.36 0.76", "Zn 57 (4 O) 2.25 24.0 17.8 18.1 18.3 0.73", "Zn 49 (4 O) 2.31 17.9 21.8 22.3 22.1 0.22", "Zn 40 (5 O) 2.76 9.1 -10.6 -10.9 -11.2 0.88", "O 121 (In2Zn2) 2.80 3.22 3.42 3.18 3.62 0.53", "O 125 (In2Zn2) 2.85 -1.83 -1.17 1.10 -1.26 0.96", "In 13 (5 O) 2.92 -143 99 98 106 0.89", "Zn 56 (5 O) 2.94 12.5 -12.9 -13.3 -13.5 0.29", "O 76 (In3Zn) 3.05 2.46 -1.90 -1.82 -1.96 0.93", "O 112 (InZn3) 3.29 -2.02 -2.22 -2.11 -2.34 0.14", "O 123 (InZn3) 3.32 -1.70 -1.71 -1.60 -1.79 0.62", "Zn 44 (4 O, was 5 O) 3.51 19.1 24.2 24.7 24.6 0.55", "O 83 (In2Zn2) 3.60 1.52 1.47 1.32 1.52 0.72", "O 160 (In2Zn2) 3.61 1.55 1.44 -1.36 1.59 0.97", "O 142 (InZn3) 3.68 2.83 3.34 3.29 3.38 0.46", "O 134 (Zn4) 3.82 2.59 2.72 2.62 2.79 0.21", "O 157 (In2Zn2) 3.93 -2.65 2.72 2.60 2.84 0.60", "In 18 (5 O) 3.98 -288 -299 -297 -314 0.30", "O 93 (In4) 3.99 2.34 2.44 2.29 2.61 0.64"]}, "run_times": ["r²SCAN ground state, with core levels and field gradients, in VASP, 2 runs (162 to 163 atoms): 586 to 647 s each on 16 vCPUs (AMD EPYC).", "LAK ground state, with core levels and field gradients, in VASP (163 atoms): 1,006 s on 16 vCPUs (Intel Xeon).", "HSE06 ground state, with core levels and field gradients, in VASP (163 atoms): 3,019 s on 16 vCPUs (AMD EPYC)."]}